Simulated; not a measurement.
{"material": "amorphous La₂Si₂O₇", "defect": "Ce in place of La", "method": "These results are calculated by density functional theory, in the hybrid HSE06 unless a key names another functional. The film is modelled by 6 periodic cells, with no surface, which were chosen from 8 for a low energy, a wide gap and few dangling bonds. First the learned potential PET-MAD-S 1.6 quenched them from the melt at about 70 K/ps, with springs to keep hot anions from pairing. r²SCAN then aged each by keeping whichever of over 100 local disturbances lowered it, and r²SCAN+rVV10 relaxed it to zero stress. Plain r²SCAN then relaxed its atoms once more. Each site is a random La atom of a cell. The film only relaxes about the defect, and isn't melted or annealed with it, so an impurity that was there during growth may be bonded otherwise. Our plane-wave PAW DFT code relaxed each charge at fixed volume and spin, first in r²SCAN (500 eV) from distorted starts and from the neighbouring charges' structures, and then in HSE06 (450 eV) from the best of those, at Γ. Spin–orbit coupling and zero-point motion are left out. Charged cells have Kumagai and Oba's correction, and vertical levels that of Gake et al., both in our own code, with the film's dielectric constants from perturbation theory in r²SCAN, at Γ in one to three of its cells.", "known_error": "In our tests, mostly on vacancies, H and main-group guests in oxides and nitrides, a site's thermodynamic level in HSE06 moved by 0.05 eV in VASP at the same structures (root mean square), by 0.2 in a cell four times as large, and by 0.2 with 60% more starts, which moved a mean of six sites by 0.1. Most hardly moved, and a few by 1 eV or more. Those starts moved HSE06's vertical levels by 0.4 eV, and formation energies in both HSE06 and r²SCAN by 0.2, apart from two sites in Si₃N₄. Where we compared them, HSE06's gaps of such cells lay from about 1.5 eV under measured ones (SiO₂ and AlN) to about 1 over (Nb₂O₅), so whether a level near an edge is in a real film's gap isn't settled.", "check_against_measurements": "In HSE06, eleven vertical levels in amorphous oxides were 0.9 eV from measured absorption, photoemission and detrapping energies (root mean square), which misses our bar of 0.6, though an absorption also has the attraction that these leave out. The error in a change was 1.2 eV, against 2.1 for predicting none. HSE06's thermodynamic levels in two silicate glasses failed against redox potentials in melts: under 80% of pairs were in order, and changes were worse than predicting none. A melt compensates each charge and these cells don't, and the errors follow the defect's charge, by about 1 eV for each unit.", "definitions": "A level is the Fermi level at which two relaxed charges are equal in energy, whatever barrier lies between them. A vertical level keeps the atoms of its first charge, and has no attraction between electron and hole. Each method's edges are its own highest filled and lowest empty levels of the same cell with nothing added. They can be tail states, and they and the film's own traps can lie on the miscoordinated atoms that a fast quench leaves. U is the level at which a charge gains an electron less that at which it loses one. It is given only at sites where every carrier is on or beside the defect, and the spin on the Ce changes in both steps with no bond between anions made or broken, so its mean needn't be the difference of the mean levels. A carrier counts as spread if under about half of it lies in a sphere of 15 atoms' volume. So small a cell can't hold a shallow, hydrogen-like state. A state with no unpaired electron is spin-restricted. Each method has its own state of each charge, which is the lowest that it found, except that one with a spread carrier has to be 0.7 eV lower to count, and one with a carrier trapped elsewhere 0.5 eV. Charges that weren't tried can be lower, as the film itself can trap further carriers. A bond is any contact within 0.45 Å of the covalent radii's sum that no third atom bridges at over 80°. Formation energies have the Fermi level at the method's own valence edge, and exchange atoms with fcc Ce and double hcp La. They leave out what the glass itself gained, where undoing the defect shows a gain. If the Ce held all the change, its formal valence would be the charge plus 3. An atom's spin or share is that in its Voronoi cell.", "charges_tried": ["+1", "0", "−1"], "site": "2 of 6", "place_angstrom": [9.23, 2.0, 6.92], "bonds_of_the_La_that_was_there_in_r2scan": "O at 2.33, O at 2.37, O at 2.42, O at 2.46, O at 2.54, O at 2.58, O at 2.78, O at 3.05 Å", "the_host_cells_atoms_by_number_of_bonds_in_r2scan": {"La": {"6": 3, "7": 6, "8": 11}, "O": {"2": 3, "3": 46, "4": 21}, "Si": {"4": 20}}, "structure_before_relaxing_made_from_the_r2scan_host": {"lattice_angstrom": [[11.827, -0.189, -0.436], [-0.199, 11.083, 0.387], [-0.418, 0.364, 11.994]], "positions_angstrom": {"La1": [1.03, 6.84, 3.81], "La2": [10.43, 5.67, 6.01], "La3": [8.43, 5.66, 9.57], "La4": [3.99, 1.27, 1.88], "La5": [2.91, 9.39, 6.31], "La6": [5.82, 4.3, 0.14], "La7": [7.05, 10.59, 5.03], "La8": [8.84, 6.11, 2.24], "La9": [1.8, 6.75, 9.69], "La10": [2.69, 10.22, 9.88], "La11": [7.77, 9.98, 1.3], "La12": [11.55, 1.12, 1.29], "La13": [2.99, 3.25, 8.86], "La14": [5.1, 6.84, 8.0], "La15": [2.03, 3.06, 4.61], "La16": [10.99, 10.38, 5.57], "La17": [5.8, 3.87, 4.61], "La18": [10.89, 8.59, 11.68], "La19": [8.29, 9.49, 8.28], "O20": [2.77, 7.09, 5.68], "O21": [8.95, 10.99, 6.29], "O22": [1.11, 5.15, 5.8], "O23": [4.07, 0.0, 7.26], "O24": [2.17, 2.31, 6.85], "O25": [2.13, 4.99, 2.81], "O26": [11.23, 2.18, 9.66], "O27": [1.05, 8.43, 1.99], "O28": [6.11, 4.75, 8.75], "O29": [0.45, 8.97, 9.79], "O30": [10.27, 4.05, 8.0], "O31": [6.45, 2.63, 1.75], "O32": [5.21, 0.39, 9.42], "O33": [1.73, 1.18, 9.04], "O34": [5.89, 10.26, 2.7], "O35": [4.79, 6.58, 1.01], "O36": [1.58, 9.41, 4.34], "O37": [9.56, 0.3, 8.83], "O38": [3.09, 4.09, 12.76], "O39": [-0.1, 6.92, 8.24], "O40": [9.83, 8.36, 1.66], "O41": [7.16, 8.4, 6.33], "O42": [2.78, 8.4, 11.36], "O43": [4.95, 7.71, 3.37], "O44": [5.21, 2.36, 7.78], "O45": [7.23, 3.42, 6.64], "O46": [10.95, 10.37, 3.06], "O47": [11.35, 2.41, 3.29], "O48": [6.78, 0.2, 7.2], "O49": [1.0, 4.36, 9.55], "O50": [6.89, 7.72, 9.32], "O51": [4.47, 0.16, -0.29], "O52": [9.88, 7.75, 9.54], "O53": [4.22, 6.35, 10.51], "O54": [8.41, 6.4, 4.69], "O55": [9.17, 1.73, 11.07], "O56": [7.08, 7.73, 1.85], "O57": [10.85, 7.92, 4.13], "O58": [8.65, 9.45, 3.68], "O59": [6.31, 5.38, 2.65], "O60": [6.08, 6.04, 5.99], "O61": [8.91, 3.49, 2.67], "O62": [4.16, 2.32, 3.9], "O63": [11.52, 1.29, 6.61], "O64": [6.67, 1.3, 11.32], "O65": [3.29, 8.36, 8.47], "O66": [7.57, 3.89, 11.29], "O67": [4.69, 9.82, 4.89], "O68": [1.9, 2.44, 2.27], "O69": [10.53, 5.81, 0.51], "O70": [3.0, 5.49, 7.84], "O71": [7.98, 9.22, 11.2], "O72": [10.54, 4.64, 10.42], "O73": [7.57, 2.56, 9.08], "O74": [4.69, 2.82, 10.55], "O75": [8.45, 6.34, 7.27], "O76": [5.42, 8.64, 11.3], "O77": [10.81, 5.09, 3.42], "O78": [3.41, 9.66, 2.52], "O79": [0.43, 6.75, 11.61], "O80": [10.78, 11.03, 11.55], "O81": [7.37, 1.86, 4.06], "O82": [1.22, 10.73, 7.26], "O83": [10.42, 8.93, 7.3], "O84": [7.2, 6.57, 11.58], "O85": [9.87, 3.5, 5.2], "O86": [1.48, 11.13, 2.13], "O87": [0.69, 4.02, 0.8], "O88": [3.65, 4.54, 5.53], "O89": [8.69, 1.0, 1.83], "Si90": [10.1, 8.98, 3.14], "Si91": [1.76, 9.68, 2.75], "Si92": [4.15, 7.63, 11.54], "Si93": [7.51, 6.82, 5.98], "Si94": [6.5, 3.36, 8.05], "Si95": [2.63, 5.58, 6.24], "Si96": [6.91, 8.04, 10.94], "Si97": [-0.56, 5.61, 12.13], "Si98": [1.21, 1.16, 7.49], "Si99": [10.27, 0.93, 10.11], "Si100": [11.28, 3.74, 9.22], "Si101": [10.29, 3.56, 3.65], "Si102": [7.83, 2.18, 2.52], "Si103": [4.75, 9.32, 3.36], "Si104": [7.74, 2.42, 10.74], "Si105": [2.14, 3.92, 1.61], "Si106": [5.8, 6.87, 2.28], "Si107": [11.1, 8.06, 8.48], "Si108": [5.38, 0.68, 7.8], "Si109": [5.1, 1.28, 10.8], "Ce110": [9.23, 2.0, 6.92]}}, "gap_in_hse06_ev": 5.89, "gap_in_r2scan_ev": 4.62, "levels": [{"charges": "+1/0", "above_valence_edge_in_hse06_ev": 2.45, "below_conduction_edge_in_hse06_ev": 3.45, "above_valence_edge_in_r2scan_ev": 2.09}, {"charges": "0/−1", "above_valence_edge_in_hse06_ev": 5.27, "below_conduction_edge_in_hse06_ev": 0.63, "above_valence_edge_in_r2scan_ev": 4.3, "notes_on_hse06": ["Here a carrier lies mainly on the film's atoms beyond the defect's first neighbours at charge −1, in a trap that the film has anyway or that the defect made."]}], "vertical_levels": [{"from_charge": "+1", "to_charge": "0", "above_valence_edge_in_hse06_ev": 3.92, "below_conduction_edge_in_hse06_ev": 1.97}, {"from_charge": "0", "to_charge": "+1", "above_valence_edge_in_hse06_ev": 1.05, "below_conduction_edge_in_hse06_ev": 4.84}], "states_in_hse06": [{"charge": "+1", "unpaired_electrons": 0, "lowest_of_the_charges_tried_at_fermi_levels": "below 2.45 eV", "formation_energy_in_r2scan_ev": -1.92, "correction_included_in_hse06_ev": 0.12, "bonds_of_the_added_Ce": "O at 2.07, O at 2.23, O at 2.23, O at 2.33, O at 2.34, O at 2.43, O at 2.72 Å", "unpaired_electrons_tried_in_either_method": [0], "starts": {"HSE06": 1, "r²SCAN": 6}, "largest_force_ev_per_angstrom": 0.041, "relaxed_positions_of_atoms_that_moved_over_0.15_angstrom": {"La16": [10.83, 10.58, 5.52], "O21": [8.85, 11.37, 6.38], "O24": [2.02, 2.5, 6.88], "O26": [11.31, 2.2, 9.8], "O36": [1.69, 9.24, 4.25], "O37": [9.55, 0.46, 8.82], "O39": [-0.15, 7.05, 8.14], "O45": [7.35, 3.28, 6.65], "O46": [11.08, 10.3, 3.09], "O47": [11.28, 2.23, 3.39], "O48": [6.65, 0.06, 7.19], "O57": [10.87, 7.74, 3.97], "O58": [8.82, 9.52, 3.9], "O63": [11.41, 1.35, 6.75], "O77": [10.8, 4.93, 3.5], "O81": [7.22, 1.79, 4.01], "O82": [1.14, 10.99, 6.87], "O83": [10.38, 9.15, 7.31], "O85": [9.83, 3.37, 5.28], "Si101": [10.24, 3.42, 3.71]}}, {"charge": "0", "unpaired_electrons": 1, "carriers": "on or beside the defect", "lowest_of_the_charges_tried_at_fermi_levels": "above 2.45 eV and below 5.27 eV", "formation_energy_in_r2scan_ev": 0.17, "bonds_of_the_added_Ce": "O at 2.29, O at 2.34, O at 2.37, O at 2.46, O at 2.48, O at 2.55, O at 2.77 Å", "atoms_with_most_spin": [{"atom": "Ce110", "spin": 1.0}], "unpaired_electrons_tried_in_either_method": [1], "starts": {"HSE06": 1, "r²SCAN": 9}, "largest_force_ev_per_angstrom": 0.052}, {"charge": "−1", "unpaired_electrons": 2, "carriers": "some trapped elsewhere in the film", "lowest_of_the_charges_tried_at_fermi_levels": "above 5.27 eV", "formation_energy_in_r2scan_ev": 4.48, "correction_included_in_hse06_ev": 0.12, "bonds_of_the_added_Ce": "O at 2.28, O at 2.34, O at 2.39, O at 2.46, O at 2.47, O at 2.54, O at 2.77 Å", "atoms_with_most_spin": [{"atom": "Ce110", "spin": 1.0}, {"atom": "La15", "spin": 0.23, "from_the_added_atom_angstrom": 5.4, "bonds": "O at 2.36, O at 2.37, O at 2.43, O at 2.46, O at 2.64, O at 2.68, O at 2.72 Å"}, {"atom": "La16", "spin": 0.14, "from_the_added_atom_angstrom": 3.7, "bonds": "O at 2.27, O at 2.35, O at 2.43, O at 2.48, O at 2.48, O at 2.94 Å"}], "unpaired_electrons_tried_in_either_method": [2], "starts": {"HSE06": 2, "r²SCAN": 10}, "largest_force_ev_per_angstrom": 0.024, "relaxed_positions_of_atoms_that_moved_over_0.15_angstrom": {"O36": [1.62, 9.2, 4.23], "O82": [1.21, 10.68, 7.5]}}]}